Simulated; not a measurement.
{"formula": "CrPd9Al2", "space_group": "P4/mmm", "property": "electric field gradients and quadrupole couplings", "method": {"name": "r²SCAN", "program": "our DFT code", "known_error": "In our tests on 74 crystals, none a known magnet or with a U, 83 quadrupole couplings lay typically 10% from the measured ones, but small ones can be far off, and in four salts with nearly degenerate d orbitals Fe's Mössbauer splittings were mostly 1.6 to 3 times too large."}, "notes": ["The gradients are for atoms at rest. Vzz is the tensor's principal value of largest size. A coupling is the size of eQVzz/h, for the isotope's tabulated quadrupole moment Q (Stone, IAEA, INDC(NDS)-0833, 2021). A site's number counts its element's sites in the structure's order.", "The gradients are those of the magnetic state, whose order, uneven filling of the orbitals or slight distortion can give a site a gradient or an asymmetry that the structure's symmetry forbids. Where it makes a site's atoms differ, the largest is given. An NQR line leaves out the hyperfine field of that order, which would split it.", "The remaining notes are on the crystal's structure and ground state.", "r²SCAN puts the magnetic metals Cr, Fe and Co too low in energy beside many of their compounds, so one that has been made can seem unstable, most of all where that element is among its competing phases.", "r²SCAN can give a metal moments that are too large, or that the real one lacks, and can choose the wrong order."], "caution": "Some of these results are doubtful; see the notes after them.", "structure": {"cell": {"a": 3.889, "c": 11.573}, "sites": [["Cr", "1a", 0, 0, 0], ["Pd", "1c", 0.5, 0.5, 0], ["Pd", "2e", 0, 0.5, 0.5], ["Pd", "2h", 0.5, 0.5, 0.3337], ["Pd", "4i", 0, 0.5, 0.1688], ["Al", "2g", 0, 0, 0.3363]], "relaxed_in": "r²SCAN", "starting_structure": "a calculated one from the Alexandria database"}, "values": {"sites": {"Cr": {"Vzz_1e21_V_per_m2": 1.04, "asymmetry": 0.0, "isotope": "53Cr", "quadrupole_coupling_size_MHz": 3.78, "highest_NQR_line_MHz": 1.89}, "Pd1": {"Vzz_1e21_V_per_m2": -3.97, "asymmetry": 0.0, "isotope": "105Pd", "quadrupole_coupling_size_MHz": 63.3, "highest_NQR_line_MHz": 19.0}, "Pd2": {"Vzz_1e21_V_per_m2": -5.45, "asymmetry": 0.16, "isotope": "105Pd", "quadrupole_coupling_size_MHz": 87.0, "highest_NQR_line_MHz": 26.0}, "Pd3": {"Vzz_1e21_V_per_m2": -4.49, "asymmetry": 0.0, "isotope": "105Pd", "quadrupole_coupling_size_MHz": 71.6, "highest_NQR_line_MHz": 21.5}, "Pd4": {"Vzz_1e21_V_per_m2": -3.84, "asymmetry": 0.03, "isotope": "105Pd", "quadrupole_coupling_size_MHz": 61.2, "highest_NQR_line_MHz": 18.4}, "Al": {"Vzz_1e21_V_per_m2": -0.07, "asymmetry": 0.0, "Vzz_axis": "along c", "isotope": "27Al", "quadrupole_coupling_size_MHz": 0.262, "highest_NQR_line_MHz": 0.079}}}, "ground_state": {"method": "r²SCAN", "program": "our DFT code", "energy_above_hull_meV_per_atom": 31, "magnetic_order": "antiferromagnetic"}, "notes_on_the_results": {"notes": ["At Al, a coarser mesh of k-points changes the gradient by 9%.", "By Löwdin's projections, Al's p orbital along the axis of Vzz holds 0.70 electrons, and the two across it 0.68 each on average. These counts move charge from anions to cations, so they compare only between sites with like neighbours, and to about 0.03 electron. In our tests an imbalance of under 0.2 electron followed the gradient poorly.", "The gradient at Pd1, Pd2, Pd3 and Pd4 is what is left of large parts that cancel. In our repeats of gradients over 0.3 × 10²¹ V/m² that passed our other checks, our DFT code's and VASP's sizes differed by over a quarter at 3 of 36 sites of Pd and 12 of 55 of Pt.", "At Cr, Pd1, Pd2, Pd3 and Pd4, a coarser mesh of k-points may change the gradient by up to a quarter, or by 0.04 × 10²¹ V/m² where it is small."]}, "run_times": {"this_property": ["Our DFT code, r²SCAN single point with electric field gradients, 2 runs (24 atoms, spin-polarised): 57 s (294 k-points) and 1.8 min (512 k-points) on 16 vCPUs (AMD EPYC).", "Our DFT code, r²SCAN single point (24 atoms, 294 k-points, spin-polarised): 86 s on 16 vCPUs (AMD EPYC).", "Together these used 66 vCPU-minutes."]}}